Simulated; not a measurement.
{"series": "H going under Ru(10-15)", "what_changes": "the coverage", "about": "These values are gathered from the members' own records, and the series may have further members that aren't given here. A pair of members is compared in the methods that have both. The methods disagree on it if two put it in opposite orders, each by more than any stated margin, and it's otherwise too close to tell if one is within that margin. Signs are counted likewise. A percentage is null where the mean size is within the margin. Agreement between methods doesn't show that they're right.", "quantities": [{"quantity": "the shallow state's energy over that on the face, in eV", "methods_and_checks": ["Plane-wave PAW DFT in VASP 6.6.1, with its usual datasets at 450 eV. rev-vdW-DF2 made the structures, from the proposals of the learned potential PET-MAD. RPBE, BEEF-vdW and r²SCAN+rVV10 are single points on those, with all lengths scaled to each one's own lattice. The face is an ideal one, in a small cell with no other defect, and energies are electronic unless they say otherwise. The shallow zone is the first 2 to 3 Å under the face, and the deep one the next as many. The values are for one atom going under, while any others stay on the face. Our check against measurements, mostly quoted ones, had only lone atoms in pure metals, with no halogen and only two on a lattice site. It added the interstitials' zero-point energies. For the deepest H's energy against the enthalpy of solution in the bulk, in 14 cases (H), rev-vdW-DF2 was off by a mean 0.11 eV (24% of their mean size), and by 21% in the changes between them, which met our mark. The first figure is 42% in RPBE, 52% in BEEF-vdW and 23% in r²SCAN+rVV10. For the face's state against the deepest, beside the enthalpy of segregation, in 15 cases (C, S, Si and H), rev-vdW-DF2 was off by a mean 0.29 eV (23% of their mean size), and by 56% in the changes between them, which missed our mark. The first figure is 25% in RPBE, 25% in BEEF-vdW and 30% in r²SCAN+rVV10. Those on a lattice site were off by 0.70 eV (50%) and 0.75 eV (79%), against measurements that we had marked beforehand as weak. For the barriers against measured ones, most of which are of diffusion in the bulk and were set beside the inner hop's, in 15 cases (C, H, N and O), rev-vdW-DF2 was off by a mean 0.24 eV (18% of their mean size), and by 34% in the changes between them, which missed our mark. The first figure is 17% in RPBE, 19% in BEEF-vdW and 19% in r²SCAN+rVV10."], "members": [{"member": "1.0 on each nm²", "rev-vdW-DF2": 1.02, "RPBE": 0.98, "BEEF-vdW": 0.98, "r²SCAN+rVV10": 1.06}, {"member": "9.9 on each nm²", "rev-vdW-DF2": 0.81, "RPBE": 0.73, "BEEF-vdW": 0.74, "r²SCAN+rVV10": 0.82}, {"member": "14.8 on each nm²", "note": "The state on the face isn't the lowest that was found. A structure with a further guest on another site lies 0.47 eV lower, in rev-vdW-DF2 on the structures' mesh, and such structures weren't sought for themselves. The top before the shallow state may be too high, as another route couldn't be settled in DFT. The search hadn't ended after 80 DFT calculations.", "rev-vdW-DF2": 0.66, "RPBE": 0.6, "BEEF-vdW": 0.61, "r²SCAN+rVV10": 0.67}], "agreement": {"margin": 0.05, "all methods": {"on_each_member's_sign": {"agree": 3, "disagree": 0}, "on_each_pair's_order": {"agree": 3, "disagree": 0}}, "RPBE against rev-vdW-DF2": {"on_each_member's_sign": {"agree": 3, "disagree": 0}, "on_each_pair's_order": {"agree": 3, "disagree": 0}, "mean_difference": -0.06, "mean_absolute_difference_as_percent_of_the_mean_size": 7.2, "mean_absolute_difference_in_changes_between_members_as_percent_of_their_mean_size": 11.1}, "BEEF-vdW against rev-vdW-DF2": {"on_each_member's_sign": {"agree": 3, "disagree": 0}, "on_each_pair's_order": {"agree": 3, "disagree": 0}, "mean_difference": -0.0533, "mean_absolute_difference_as_percent_of_the_mean_size": 6.4, "mean_absolute_difference_in_changes_between_members_as_percent_of_their_mean_size": 8.3}, "r²SCAN+rVV10 against rev-vdW-DF2": {"on_each_member's_sign": {"agree": 3, "disagree": 0}, "on_each_pair's_order": {"agree": 3, "disagree": 0}, "mean_difference": 0.02, "mean_absolute_difference_as_percent_of_the_mean_size": 2.4, "mean_absolute_difference_in_changes_between_members_as_percent_of_their_mean_size": 8.3}}}, {"quantity": "the deep state's energy over that on the face, in eV", "methods_and_checks": ["Plane-wave PAW DFT in VASP 6.6.1, with its usual datasets at 450 eV. rev-vdW-DF2 made the structures, from the proposals of the learned potential PET-MAD. RPBE, BEEF-vdW and r²SCAN+rVV10 are single points on those, with all lengths scaled to each one's own lattice. The face is an ideal one, in a small cell with no other defect, and energies are electronic unless they say otherwise. The shallow zone is the first 2 to 3 Å under the face, and the deep one the next as many. The values are for one atom going under, while any others stay on the face. Our check against measurements, mostly quoted ones, had only lone atoms in pure metals, with no halogen and only two on a lattice site. It added the interstitials' zero-point energies. For the deepest H's energy against the enthalpy of solution in the bulk, in 14 cases (H), rev-vdW-DF2 was off by a mean 0.11 eV (24% of their mean size), and by 21% in the changes between them, which met our mark. The first figure is 42% in RPBE, 52% in BEEF-vdW and 23% in r²SCAN+rVV10. For the face's state against the deepest, beside the enthalpy of segregation, in 15 cases (C, S, Si and H), rev-vdW-DF2 was off by a mean 0.29 eV (23% of their mean size), and by 56% in the changes between them, which missed our mark. The first figure is 25% in RPBE, 25% in BEEF-vdW and 30% in r²SCAN+rVV10. Those on a lattice site were off by 0.70 eV (50%) and 0.75 eV (79%), against measurements that we had marked beforehand as weak. For the barriers against measured ones, most of which are of diffusion in the bulk and were set beside the inner hop's, in 15 cases (C, H, N and O), rev-vdW-DF2 was off by a mean 0.24 eV (18% of their mean size), and by 34% in the changes between them, which missed our mark. The first figure is 17% in RPBE, 19% in BEEF-vdW and 19% in r²SCAN+rVV10."], "members": [{"member": "1.0 on each nm²", "rev-vdW-DF2": 1.01, "RPBE": 0.98, "BEEF-vdW": 0.97, "r²SCAN+rVV10": 1.05}, {"member": "9.9 on each nm²", "rev-vdW-DF2": 0.77, "RPBE": 0.69, "BEEF-vdW": 0.7, "r²SCAN+rVV10": 0.77}, {"member": "14.8 on each nm²", "note": "The state on the face isn't the lowest that was found. A structure with a further guest on another site lies 0.47 eV lower, in rev-vdW-DF2 on the structures' mesh, and such structures weren't sought for themselves. The top before the shallow state may be too high, as another route couldn't be settled in DFT. The search hadn't ended after 80 DFT calculations.", "rev-vdW-DF2": 0.65, "RPBE": 0.61, "BEEF-vdW": 0.61, "r²SCAN+rVV10": 0.67}], "agreement": {"margin": 0.05, "all methods": {"on_each_member's_sign": {"agree": 3, "disagree": 0}, "on_each_pair's_order": {"agree": 3, "disagree": 0}}, "RPBE against rev-vdW-DF2": {"on_each_member's_sign": {"agree": 3, "disagree": 0}, "on_each_pair's_order": {"agree": 3, "disagree": 0}, "mean_difference": -0.05, "mean_absolute_difference_as_percent_of_the_mean_size": 6.2, "mean_absolute_difference_in_changes_between_members_as_percent_of_their_mean_size": 13.9}, "BEEF-vdW against rev-vdW-DF2": {"on_each_member's_sign": {"agree": 3, "disagree": 0}, "on_each_pair's_order": {"agree": 3, "disagree": 0}, "mean_difference": -0.05, "mean_absolute_difference_as_percent_of_the_mean_size": 6.2, "mean_absolute_difference_in_changes_between_members_as_percent_of_their_mean_size": 8.3}, "r²SCAN+rVV10 against rev-vdW-DF2": {"on_each_member's_sign": {"agree": 3, "disagree": 0}, "on_each_pair's_order": {"agree": 3, "disagree": 0}, "mean_difference": 0.02, "mean_absolute_difference_as_percent_of_the_mean_size": 2.5, "mean_absolute_difference_in_changes_between_members_as_percent_of_their_mean_size": 11.1}}}, {"quantity": "the barrier from the face to the shallow state, in eV", "methods_and_checks": ["Plane-wave PAW DFT in VASP 6.6.1, with its usual datasets at 450 eV. rev-vdW-DF2 made the structures, from the proposals of the learned potential PET-MAD. RPBE, BEEF-vdW and r²SCAN+rVV10 are single points on those, with all lengths scaled to each one's own lattice. The face is an ideal one, in a small cell with no other defect, and energies are electronic unless they say otherwise. The shallow zone is the first 2 to 3 Å under the face, and the deep one the next as many. The values are for one atom going under, while any others stay on the face. Our check against measurements, mostly quoted ones, had only lone atoms in pure metals, with no halogen and only two on a lattice site. It added the interstitials' zero-point energies. For the deepest H's energy against the enthalpy of solution in the bulk, in 14 cases (H), rev-vdW-DF2 was off by a mean 0.11 eV (24% of their mean size), and by 21% in the changes between them, which met our mark. The first figure is 42% in RPBE, 52% in BEEF-vdW and 23% in r²SCAN+rVV10. For the face's state against the deepest, beside the enthalpy of segregation, in 15 cases (C, S, Si and H), rev-vdW-DF2 was off by a mean 0.29 eV (23% of their mean size), and by 56% in the changes between them, which missed our mark. The first figure is 25% in RPBE, 25% in BEEF-vdW and 30% in r²SCAN+rVV10. Those on a lattice site were off by 0.70 eV (50%) and 0.75 eV (79%), against measurements that we had marked beforehand as weak. For the barriers against measured ones, most of which are of diffusion in the bulk and were set beside the inner hop's, in 15 cases (C, H, N and O), rev-vdW-DF2 was off by a mean 0.24 eV (18% of their mean size), and by 34% in the changes between them, which missed our mark. The first figure is 17% in RPBE, 19% in BEEF-vdW and 19% in r²SCAN+rVV10."], "members": [{"member": "1.0 on each nm²", "rev-vdW-DF2": 1.27, "RPBE": 1.23, "BEEF-vdW": 1.24, "r²SCAN+rVV10": 1.32}, {"member": "9.9 on each nm²", "rev-vdW-DF2": 1.14, "RPBE": 1.06, "BEEF-vdW": 1.07, "r²SCAN+rVV10": 1.17}], "agreement": {"margin": 0.05, "all methods": {"on_each_member's_sign": {"agree": 2, "disagree": 0}, "on_each_pair's_order": {"agree": 1, "disagree": 0}}, "RPBE against rev-vdW-DF2": {"on_each_member's_sign": {"agree": 2, "disagree": 0}, "on_each_pair's_order": {"agree": 1, "disagree": 0}, "mean_difference": -0.06, "mean_absolute_difference_as_percent_of_the_mean_size": 5.0, "mean_absolute_difference_in_changes_between_members_as_percent_of_their_mean_size": 30.8}, "BEEF-vdW against rev-vdW-DF2": {"on_each_member's_sign": {"agree": 2, "disagree": 0}, "on_each_pair's_order": {"agree": 1, "disagree": 0}, "mean_difference": -0.05, "mean_absolute_difference_as_percent_of_the_mean_size": 4.1, "mean_absolute_difference_in_changes_between_members_as_percent_of_their_mean_size": 30.8}, "r²SCAN+rVV10 against rev-vdW-DF2": {"on_each_member's_sign": {"agree": 2, "disagree": 0}, "on_each_pair's_order": {"agree": 1, "disagree": 0}, "mean_difference": 0.04, "mean_absolute_difference_as_percent_of_the_mean_size": 3.3, "mean_absolute_difference_in_changes_between_members_as_percent_of_their_mean_size": 15.4}}}]}